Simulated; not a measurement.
{"formula": "CaHfTi2O7", "space_group": "P-1", "property": "point defect", "of": {"defect": "Al on Ti's site", "site": ["Ti", "2i", 0.374, 0.1287, 0.7515]}, "method": {"name": "r²SCAN supercell at one k-point, searched from several starting structures in PBEsol, relaxed in VASP, given its energies by single points in our DFT code, corrected for its size, and set against HSE06's band edges", "program": "VASP 6.6.1 for the supercells' structures, with our DFT code for their energies, our DFT code for the band edges and the permittivity, and pydefect 0.10.1 for the correction", "known_error": "Twenty-four acceptors' levels were 0.26 eV from measured ones on average, and mostly too deep; formation energies were 0.5 eV off for Schottky and Frenkel pairs, nearly all in halides, and a like calculation of neutral oxygen vacancies was 0.8 eV off. All those tests but the oxygen vacancies' had VASP's energies for the supercells, and not our DFT code's. The cells weren't relaxed again in our DFT code, which would usually change the energies only slightly. A capture's relaxation and emission peak are more sensitive to that."}, "notes": ["The remaining notes are on the crystal's structure and ground state.", "In a wide-gap oxide of Ti, V, Nb, Ta, Mo or W, the gap in r²SCAN is typically 0 to 15% below the measured edge of absorption, by our tests."], "caution": "Some of these results are doubtful; see the notes after them.", "structure": {"cell": {"a": 7.188, "b": 7.216, "c": 11.335, "alpha": 81.03, "beta": 80.87, "gamma": 60.64}, "sites": [["Ca", "2i", 0.0002, 0.2451, 0.0095], ["Ca", "2i", 0.2527, 0.4995, 0.4998], ["Hf", "2i", 0.2544, 0.9989, 0.4756], ["Hf", "2i", 0.4993, 0.7551, 0.9739], ["Ti", "2i", 0.0838, 0.4774, 0.2531], ["Ti", "2i", 0.1272, 0.8768, 0.2454], ["Ti", "2i", 0.3589, 0.6341, 0.7475], ["Ti", "2i", 0.374, 0.1287, 0.7515], ["O", "2i", 0.0381, 0.882, 0.4178], ["O", "2i", 0.0666, 0.2226, 0.7858], ["O", "2i", 0.0775, 0.838, 0.7825], ["O", "2i", 0.1111, 0.3256, 0.4015], ["O", "2i", 0.1655, 0.3927, 0.1032], ["O", "2i", 0.2111, 0.8764, 0.0706], ["O", "2i", 0.2444, 0.4458, 0.7219], ["O", "2i", 0.2991, 0.5553, 0.2784], ["O", "2i", 0.3397, 0.9248, 0.2933], ["O", "2i", 0.3774, 0.1166, 0.5823], ["O", "2i", 0.3798, 0.705, 0.5734], ["O", "2i", 0.3808, 0.1247, 0.9207], ["O", "2i", 0.3841, 0.5344, 0.9163], ["O", "2i", 0.4438, 0.8353, 0.792]], "relaxed_in": "r²SCAN", "starting_structure": "a guess, made by putting other elements into another crystal's structure, and relaxing or resizing it with learned potentials"}, "values": {"host_band_gap_eV": 4.63, "stable_charges": null, "transition_levels": [{"charges": "+1/0", "above_valence_band_eV": null, "below_conduction_band_eV": null}, {"charges": "0/-1", "above_valence_band_eV": null, "below_conduction_band_eV": null}], "formation_energy_with_fermi_level_at_valence_band_top_eV": {"+1": null, "0": 1.59, "-1": 2.45}, "formation_energy_with_fermi_level_in_mid_gap_eV": 0.14, "growth_for_these_energies": {"favours_the_defect": "most", "chemical_potentials_from_elements_at_0_K_eV": {"Al": -6.62, "Ti": -7.88}, "in_equilibrium_with": ["O₂ gas at 1000 K and 1 bar", "solid HfO₂ from the Materials Project", "solid Al₂O₃ from the Materials Project", "solid CaTiO₃ from the Materials Project"]}, "unpaired_electrons": {"+1": null, "0": 1, "-1": 0}, "capture_of_a_carrier": {"charge_before": 0, "captures": "electron", "zero_phonon_line_eV": 3.77, "relaxation_energy_eV": null, "mean_phonon_energy_meV": null, "huang_rhys_factor": null, "classical_barrier_to_nonradiative_capture_eV": null, "emission_peak_if_radiative_eV": null, "emission_width_at_300_K_eV": null}}, "ground_state": {"method": "r²SCAN", "program": "our DFT code", "energy_above_hull_meV_per_atom": 0, "magnetic_order": "none"}, "notes_on_the_results": {"notes": ["Charges from +1 to −1 were calculated, in a supercell of 132 atoms whose images lie 12.4 Å apart. There, at one mean-value k-point, away from Γ, VASP relaxed eleven defect structures with PBEsol, and then, with r²SCAN, the best at each charge that the defect held. A relaxation stops, often at its first step in the second functional, once it is predicted to gain under 4 meV more in the first or 8 meV in the second, and that gain is counted. One that runs out of steps may have up to 50 meV left. The size correction (after Kumagai and Oba) uses a static permittivity of 37 to 56 by axis. Of three sites it is on the one that is lowest at a charge of −1, by 0.10 and 0.27 eV in PBEsol. Its other charges were started only there, and on another site its levels may differ. Of the four sites that Ti has, only three were calculated.", "Aligned by the mean electrostatic potential, HSE06's valence-band top lies 0.68 eV below r²SCAN's, and its conduction-band bottom 0.56 eV above r²SCAN's, whose gap is 3.39 eV with the supercell's settings. These values leave out spin–orbit coupling, which hardly changes the ground state's gap. Unless it is said below, a deep level stays put while those edges move, so its depth changes by that edge's shift.", "The formation energies and levels are from single points in our DFT code with r²SCAN, at the same k-point, on the structures that VASP relaxed: the perfect cell's and the defect's at charges of +1, 0 and −1. The elements' energies are our DFT code's too, as the chemical potentials are. The structures, the spins, the orbitals that decide which states count and the relaxation that follows a capture are VASP's. So are r²SCAN's own gap and band edges above, and the energy by which the perfect crystal traps a carrier, which therefore compares only roughly with the energies here.", "At a charge of −1, it has 6 O at 1.86 to 1.94 Å, where Ti had 6 O at 1.90 to 2.00 Å. At a charge of 0, with one unpaired electron and 76% of the atoms' spin on two O, it has 6 O at 1.86 to 1.98 Å, where Ti had 6 O at 1.90 to 2.00 Å. At a charge of +1, it has 6 O at 1.76 to 1.92 Å, where Ti had 6 O at 1.90 to 2.00 Å, and lies 0.3 Å off the site, and two O have formed a bond of 1.55 Å.", "At a charge of 0 the defect can capture an electron from the conduction-band bottom, which frees 3.77 eV. The energy that the atoms then give to phonons is too sensitive to the small forces that were left on the initial structure, so it isn't given, and nor is what follows from it. Any error in HSE06's gap passes into these energies. The electron is taken from its band's edge, though by this method it first traps itself in this crystal, by 0.59 eV, which would lower the zero-phonon line by as much.", "O₂ is taken as no richer than at 1000 K and 1 bar, and all else is at 0 K. With the Fermi level less than 2.18 eV below the conduction-band bottom its energy is below zero, so it would form until it had pushed the Fermi level back.", "By this method, the last hole at a charge of +1 is bound hardly more deeply, if at all, than one that traps itself in the perfect crystal, which gains 0.81 eV with its self-interaction avoided. So it may belong or pass to the host, and that charge may not be stable. This Al has no valence electron left to give once the defect's charge is −1, so at +1 the further holes are on the host's atoms. Only the nearest neighbours are listed, so longer bonds may be left out. In such a compound of Ti, HSE06's gap may be too wide as well as too narrow, and the levels' depths err with it. The edges' error also passes into the formation energies of charged states, and of those with a shallow or localised carrier.", "With two or more holes, this defect may have a lower structure than the search found, since two O atoms can then bond, and not every pair was tried. So the values that this is likeliest to change aren't given, and the others are for the structures that were found."]}, "run_times": {"this_property": ["Our DFT code, r²SCAN single point (44 atoms, 24 k-points): 7 s on 16 vCPUs (AMD EPYC).", "Our DFT code, HSE06 single point with band energies (44 atoms, 12 k-points, bands at 5 k-points): 4.2 min on 16 vCPUs (AMD EPYC).", "Our DFT code, r²SCAN single point with band energies (44 atoms, 48 k-points, bands at 4 k-points): 13 s on 16 vCPUs (AMD EPYC).", "Our DFT code, r²SCAN DFPT Γ-point phonons, permittivity and Born charges with their ground state (44 atoms, 24 k-points, further k-points of its own for the field's response): 12 min on 16 vCPUs (Intel Xeon).", "pydefect, finite-size charge corrections, 12 runs: 2 to 3 s each on 4 vCPUs, summing to 28 s.", "Our DFT code, r²SCAN single point, 4 runs (132 atoms, 1 k-point): from 91 s (charged cell) to 3.6 min on 4 vCPUs (Intel Xeon), summing to 9.0 min.", "Its runs, timed or not, include those on the perfect crystal, and any on an element, but not those behind its hull of competing phases."]}}